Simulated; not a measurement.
{"formula": "Ag6I5Cl", "space_group": "P3m1", "property": "relaxed structure and formation energy", "method": {"name": "r²SCAN+rVV10", "program": "our DFT code", "known_error": "On layered crystals in our tests, it missed measured formation enthalpies by 0.08 eV per atom and volumes by 1.9% on average. Its competing phases and elements may have used any of our builds. Put on one zero, their energies agreed within 0.13 meV per atom in nine of ten, but about one magnetic run in fifty ended in another state."}, "notes": ["The values with spin–orbit coupling rest on a further run, with no atom moved. All the others leave it out. In our tests on six compounds, our DFT code and VASP differed by 0.01 eV per atom on average in the coupling's effect on the formation energy.", "The hull is built from a list of measured and predicted phases of these elements, in the same method. Most of those were relaxed by a learned potential and then loosely by DFT, which in a few left the potential's cell as it was.", "In our tests the cohesive energies of 22 transition metals missed by 0.4 eV per atom on average, and a compound carries its elements' errors in proportion.", "A label such as Ag1 counts that element's sites, in the structure's order.", "The formation energy is relative to fcc Ag, solid I₂ and Cl₂ molecules.", "Our list of phases has no other structure of this formula, so none was compared.", "r²SCAN+rVV10 puts Cu's and Ag's filled d levels too high, so such a compound's gap is typically 1 to 2 eV too narrow, and can close.", "With spin–orbit coupling a gap in r²SCAN+rVV10 is usually too narrow, so it needn't be nearer the real one than the gap without."], "structure": {"cell": {"a": 4.428, "c": 21.582}, "sites": [["Ag", "1a", 0, 0, 0], ["Ag", "1a", 0, 0, 0.3153], ["Ag", "1a", 0, 0, 0.6544], ["Ag", "1b", "1/3", "2/3", 0.2348], ["Ag", "1b", "1/3", "2/3", 0.9293], ["Ag", "1c", "2/3", "1/3", 0.5841], ["I", "1a", 0, 0, 0.5217], ["I", "1a", 0, 0, 0.8672], ["I", "1b", "1/3", "2/3", 0.062], ["I", "1b", "1/3", "2/3", 0.371], ["I", "1c", "2/3", "1/3", 0.7168], ["Cl", "1a", 0, 0, 0.1948]], "relaxed_in": "r²SCAN+rVV10", "before_relaxation": {"source": "a calculated one, made by putting other elements into a structure from the Materials Project or the Crystallography Open Database and relaxing it with the learned potential PET-OMat", "space_group": "P3m1", "cell": {"a": 4.566, "c": 23.439}, "sites": [["Ag", "1a", 0, 0, 0], ["Ag", "1a", 0, 0, 0.3217], ["Ag", "1a", 0, 0, 0.6574], ["Ag", "1b", "1/3", "2/3", 0.2413], ["Ag", "1b", "1/3", "2/3", 0.9296], ["Ag", "1c", "2/3", "1/3", 0.587], ["I", "1a", 0, 0, 0.5338], ["I", "1a", 0, 0, 0.8762], ["I", "1b", "1/3", "2/3", 0.0529], ["I", "1b", "1/3", "2/3", 0.3665], ["I", "1c", "2/3", "1/3", 0.7104], ["Cl", "1a", 0, 0, 0.2079]]}}, "values": {"formation_energy_eV_per_atom": -0.313, "energy_above_hull_meV_per_atom": 23, "cohesive_energy_eV_per_atom": 2.61, "band_gap_eV": 1.63, "gap_is_direct": true, "least_direct_gap_eV": 1.63, "density_g_per_cm3": 5.97, "volume_Å3_per_atom": 30.54, "magnetic_order": "none", "formation_energy_with_spin_orbit_eV_per_atom": -0.302, "band_gap_with_spin_orbit_eV": 1.35, "least_direct_gap_with_spin_orbit_eV": 1.35, "dimensions_of_bonding": 2, "is_polar": true, "nearest_neighbours_Å": {"Ag–Cl": 2.6, "Ag–I": 2.83}, "neighbours": {"Ag1, Ag3, Ag5 and Ag6": "4 I at 2.86 to 2.89 Å and 3 Ag at 2.97 to 2.98 Å [AgI₄ tetrahedron, angles 100 to 118°]", "Ag2": "1 Cl at 2.60 Å, 3 I at 2.83 Å and 3 Ag at 3.09 Å [AgClI₃ tetrahedron, angles 103 to 115°]", "Ag4": "3 Cl at 2.70 Å, 2 I at 2.94 and 3.73 Å and 3 Ag at 3.09 Å [distorted AgCl₃I₂ trigonal bipyramid]", "I1, I2 and I5": "4 Ag at 2.86 to 2.89 Å", "I3": "5 Ag (1 at 2.86, 3 at 2.89 and 1 at 3.73 Å)", "I4": "4 Ag (3 at 2.83 and 1 at 2.94 Å)", "Cl": "4 Ag (1 at 2.60 and 3 at 2.70 Å)"}, "lowest_mixture_of_other_formulas": [{"formula": "AgI", "space_group": "P6_3mc", "share_of_atoms": 0.833, "formation_energy_eV_per_atom": -0.269, "structure_is_from": "the Materials Project"}, {"formula": "AgCl", "space_group": "Fm-3m", "share_of_atoms": 0.167, "formation_energy_eV_per_atom": -0.673, "structure_is_from": "the Materials Project"}], "energy_above_that_mixture_meV_per_atom": 23}, "notes_on_the_results": {"notes": ["DFT reaches this structure both by itself and after a learned potential has taken the relaxation's first steps. No distortion of lower symmetry was looked for, except any that an order of spins or orbitals brings, so the crystal may be unstable against one.", "Through its 2 to 4 I and 0 to 3 Cl, each Ag shares edges with 3 Ag, and corners with 6 to 10 Ag (Ag–I/Cl–Ag 100 to 180°).", "The strongest bonds, judged by their lengths, form layers, and the shortest contact between those is Ag–I at 3.73 Å.", "No moments survive from a start with parallel spins.", "The band gap is direct, at Γ."]}, "run_times": {"relaxation_and_ground_state": ["The learned potential PET-MAD, first guess at the structure, which DFT may not use (12 atoms): 14 s on 4 vCPUs (AMD EPYC).", "Our DFT code, r²SCAN+rVV10 single point, 3 runs (12 atoms, 25 k-points): from 13 s to 32 s (spin-polarised) on 4 vCPUs (Intel Xeon), summing to 74 s.", "Our DFT code, r²SCAN+rVV10 relaxation, 3 runs (12 atoms, 25 k-points): from 18 s (3 steps) to 33 s (7 steps) on 4 vCPUs (Intel Xeon), summing to 80 s.", "Our DFT code, r²SCAN+rVV10 relaxation (12 atoms, 144 k-points, 2 steps): 11 s on 16 vCPUs (Intel Xeon).", "Our DFT code, r²SCAN+rVV10 single point with band energies (12 atoms, 36 k-points, bands at 50 k-points): 15 s on 16 vCPUs (Intel Xeon).", "Our DFT code, r²SCAN+rVV10 single point with band energies (12 atoms, 36 k-points, bands at 8 k-points): 23 s on 4 vCPUs (Intel Xeon).", "Our DFT code, r²SCAN+rVV10+SOC single point with band energies, 2 runs (12 atoms, 25 k-points): 8 s (with a search for the band edges over many further k-points) and 17 s (bands at 8 k-points) on 16 vCPUs.", "Together these used 26 vCPU-minutes."]}}